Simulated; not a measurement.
{"formula": "Ca2RhPt3Sn4", "space_group": "P-4m2", "property": "Mössbauer parameters", "of": {"nucleus": "119Sn"}, "method": {"name": "r²SCAN", "program": "our DFT code", "known_error": "In our tests its isomer shifts missed 27 measured ones by 0.12 mm/s on average, and its splittings were typically a quarter off, and too large for tin(II)."}, "notes": ["The parameters are for atoms at rest. Velocities are for the γ ray of 23.87 keV. The splitting has the sign of eQVzz, for the excited level's tabulated quadrupole moment Q of −132 mb (Stone, IAEA, INDC(NDS)-0833, 2021). A site's number counts its element's sites in the structure's order.", "The isomer shift is against CaSnO₃ or SnO₂, from the density at the nucleus by a straight line that is fitted to the measured shifts of 27 sites. How well it ranks similar crystals hasn't been tested.", "Spin–orbit coupling is left out, which can move the gradients at and beside Pt and Sn. In our tests it moved some heavy elements' by next to nothing, and Bi's in Bi₂Se₃ by over half."], "structure": {"cell": {"a": 4.416, "c": 11.196}, "sites": [["Ca", "2g", 0, 0.5, 0.2462], ["Rh", "1a", 0, 0, 0], ["Pt", "1b", 0.5, 0.5, 0], ["Pt", "2g", 0, 0.5, 0.637], ["Sn", "1c", 0.5, 0.5, 0.5], ["Sn", "1d", 0, 0, 0.5], ["Sn", "2g", 0, 0.5, 0.8701]], "relaxed_in": "r²SCAN", "starting_structure": "a calculated one from the Alexandria database"}, "values": {"sites": {"Sn1": {"isomer_shift_mm_per_s": 1.61, "quadrupole_splitting_mm_per_s": 0.84, "Vzz_1e21_V_per_m2": -10.1, "asymmetry": 0, "Vzz_axis": "along c"}, "Sn2": {"isomer_shift_mm_per_s": 1.62, "quadrupole_splitting_mm_per_s": 0.85, "Vzz_1e21_V_per_m2": -10.2, "asymmetry": 0, "Vzz_axis": "along c"}, "Sn3": {"isomer_shift_mm_per_s": 1.63, "quadrupole_splitting_mm_per_s": 0.58, "Vzz_1e21_V_per_m2": -6.84, "asymmetry": 0.37, "Vzz_axis": "along c (towards a neighbouring Pt)"}}, "mean_isomer_shift_mm_per_s": 1.62}, "ground_state": {"method": "r²SCAN", "program": "our DFT code", "energy_above_hull_meV_per_atom": 55, "magnetic_order": "none"}, "repeats": [{"of": "a Mössbauer calculation", "report": ["Mössbauer parameters of ¹¹⁹Sn, by VASP in r²SCAN, for the crystal at rest and without moments. Every atom is held where it was in our DFT code's calculation of the quadrupole splitting.", "Sn1: quadrupole splitting +0.77 mm/s, from Vzz = −9.33 along c and η = 0.", "Sn2: quadrupole splitting +0.79 mm/s, from Vzz = −9.49 along c and η = 0.", "Sn3: quadrupole splitting +0.55 mm/s, from Vzz = −6.52 along c (towards a neighbouring Pt) and η = 0.37.", "Vzz is in 10²¹ V/m², and the splitting is for Q = −132 mb.", "Spin–orbit coupling is left out, which can move the gradients at and beside Pt and Sn.", "By ABINIT in r²SCAN, with every atom held where it was in our DFT code's calculation, the isomer shift of ¹¹⁹Sn is +1.62 mm/s at Sn1, +1.62 mm/s at Sn2 and +1.64 mm/s at Sn3, with a mean of +1.63. ABINIT freezes the core electrons, so it has a straight-line calibration of its own, which misses 27 measured sites by 0.12 mm/s on average.", "ABINIT's shift is for our DFT code's structure, and comes from a line of its own, fitted to nearly the same measured crystals. The number of sites follows from the structure, which the repeat holds, so it isn't checked."]}], "notes_on_the_results": {"notes": ["By Löwdin's projections, Sn1's valence shell holds 1.38 s and 2.81 p electrons, of which the p orbital along the axis of Vzz holds 1.09 electrons, and the two across it 0.86 each on average; Sn2's valence shell holds 1.38 s and 2.81 p electrons, of which the p orbital along the axis of Vzz holds 1.09 electrons, and the two across it 0.86 each on average; Sn3's valence shell holds 1.41 s and 2.91 p electrons, of which the p orbital along the axis of Vzz holds 0.99 electrons, and the two across it 0.96 each on average. These counts move charge from anions to cations, so they compare only between sites with like neighbours, and to about 0.03 electron. In our tests such counts followed large changes of a gradient, but not always those of about 10%. In a few test crystals an s electron was worth about +3.6 mm/s of shift, and a p electron −0.4."]}, "run_times": {"this_property": ["Our DFT code, r²SCAN single point with electric field gradients (10 atoms, 1,690 k-points): 29 s on 16 vCPUs (AMD EPYC).", "Our DFT code, r²SCAN single point with electric field gradients (10 atoms, 800 k-points): 45 s on 4 vCPUs (AMD EPYC).", "Our DFT code, r²SCAN single point (10 atoms, 384 k-points): 41 s on 4 vCPUs (AMD EPYC).", "Together these used 13 vCPU-minutes."]}}